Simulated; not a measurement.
{"formula": "CoTaNbO6", "space_group": "P4_2nm", "property": "refractive index and optical absorption", "method": {"name": "r²SCAN+U by independent particles, moved to HSE06's gap, without excitons, local fields, phonons or spin–orbit coupling", "program": "dft", "known_error": "We have no test on magnets, and in our tests on 54 other crystals with direct gaps over 1.2 eV, it missed the refractive index measured below the gap by 3% on average."}, "notes": ["In a magnet one shift for all transitions is crude, and those within an ion's own shell, which colour many such crystals, are missing.", "The onsets share the error of HSE06's gap. In our tests on 44 magnetic insulators of 3d metals, HSE06 missed the measured gap, mostly an edge of absorption, by 0.7 eV on average, and was usually too wide.", "The remaining notes are on the crystal's structure and ground state.", "In our tests on oxides, the gap in r²SCAN with a U missed measured ones by 0.5 eV on average, and was about as often too wide as too narrow.", "r²SCAN+U can choose the wrong magnetic order, or give one to a crystal that really has none."], "caution": "Some of these results are doubtful; see the notes after them.", "structure": {"cell": {"a": 4.751, "c": 9.152}, "sites": [["Co", "2a", 0, 0, 0], ["Ta", "2a", 0, 0, 0.3314], ["Nb", "2a", 0, 0, 0.6694], ["O", "4c", 0.1889, 0.1889, 0.4997], ["O", "4c", 0.2042, 0.2042, 0.1765], ["O", "4c", 0.2047, 0.2047, 0.8236]], "relaxed_in": "r²SCAN+U (U = 2.3 eV on Co)", "starting_structure": "a calculated one from the Alexandria database"}, "values": {"refractive_index_at_long_wavelengths": 2.3, "electronic_permittivity": 5.27, "refractive_index_at_589_nm": 2.39, "refractive_index_at_589_nm_by_polarisation": {"across c": 2.37, "along c": 2.44}, "birefringence_at_long_wavelengths": 0.07, "birefringence_at_589_nm": 0.065, "abbe_number": 17, "onset_of_direct_absorption_at_1_per_μm_eV": 3.51, "onset_above_band_gap_eV": 0.04, "onset_of_direct_absorption_at_10_per_μm_eV": 3.99, "direct_absorption_at_589_nm_per_μm": 0, "efficiency_of_an_ideal_solar_cell_0.5_μm_thick_by_direct_absorption_percent": 1.2}, "ground_state": {"method": "r²SCAN+U", "program": "dft", "energy_above_hull_meV_per_atom": 12, "magnetic_order": "antiferromagnetic"}, "notes_on_the_results": {"notes": ["Every transition is moved up by 0.76 eV, which makes the least direct gap 3.50 eV, as in HSE06. The band gap in HSE06 is 3.47 eV, and without phonons nothing is absorbed between the two.", "The transition across r²SCAN+U's least direct gap is weak: its Kane energy 2|p|²/m is 0.31 eV, as a mean over polarisations (0.46 across c and 0.00 along c). The first transition at that point whose mean Kane energy is 1 eV or more lies 1.30 eV higher.", "Some polarisation reaches 1 per μm at 3.50 eV, and at 3.76 eV all of them do, a spread of 0.26 eV. By axis, it is first reached at 3.50 eV across c and 3.76 eV along c.", "Up to 10 eV, the mean ε₂, smoothed, has a peak of 7.5 at 5.5 eV.", "The order of its spins splits polarisations that the given structure makes alike, so the spread of the onsets is unsure, and the birefringence may owe something to that order."]}, "run_times": {"this_property": ["HSE06 single point with band energies (36 atoms, 45 k-points, bands at 9 k-points, spin-polarised): 4.2 min on 32 vCPUs (AMD EPYC).", "r²SCAN+U single point with independent-particle optics, 2 runs (36 atoms, 96 k-points, spin-polarised): 2.2 min (1 k-point for the optics, 113 empty bands) and 56 min (155 empty bands) on 16 vCPUs (AMD EPYC).", "Together these used 18 vCPU-hours."]}}